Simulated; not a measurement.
{"formula": "Ba6Te2Se3S", "space_group": "C2/m", "property": "Seebeck coefficient against doping and temperature", "of": {"carriers": "holes"}, "method": {"name": "Boltzmann equation at a constant relaxation time, on HSE06's bands with spin–orbit coupling, as our own script fitted them to its levels and r²SCAN's", "program": "The DFT code and BoltzTraP2 26.3.1", "known_error": "In our only tests with gaps over 1 eV in r²SCAN, on three oxides and TiCoSb, whose gaps reach 2.2 eV, it fell short of all 14 measured coefficients, typically by a third. Our checks add no k-points between the lines that a note describes, so a value can occasionally be off by several times what they show, above all where many bands cross near an edge, as in a supercell."}, "notes": ["Each mass is that of one parabolic band with as many holes and the same conductivity or Seebeck coefficient.", "The values without an axis are for grains of all orientations side by side. In so low a symmetry the axes are the conductivity's principal ones, which are found anew at each doping and temperature.", "While one sign of carrier conducts, the coefficient depends on how the relaxation time changes with energy, and not on its length. The second set of values has scattering in proportion to the density of states, which in doped crystals missed measurements by more, nearly always falling short, and sometimes had the wrong sign.", "Doping only moves the Fermi level in the static crystal's bands, which is crude at 10²¹ per cm³. Phonon drag and polarons are left out, and whether the crystal can be so doped or so heated isn't calculated.", "The remaining notes are on the crystal's structure and ground state.", "The gap in r²SCAN+rVV10 is typically 20 to 30% too narrow, by our tests.", "With spin–orbit coupling a gap in r²SCAN+rVV10 is usually too narrow, so it needn't be nearer the real one than the gap without."], "values": {"net_doping_per_cm3": [1e+18, 1e+19, 1e+20, 1e+21], "seebeck_coefficient_microvolt_per_K": {"300 K": [448, 258, 115, 40], "600 K": [573, 377, 199, 77], "900 K": [646, 448, 259, 107]}, "seebeck_coefficient_with_scattering_by_density_of_states_microvolt_per_K": {"300 K": [370, 181, 50, -9], "600 K": [480, 284, 112, 2], "900 K": [549, 352, 165, 24]}, "seebeck_coefficient_by_axis_microvolt_per_K": {"best conducting": {"300 K": [444, 254, 106, 43], "600 K": [562, 366, 189, 78], "900 K": [637, 440, 252, 107]}, "second": {"300 K": [451, 261, 116, 36], "600 K": [570, 374, 194, 67], "900 K": [636, 439, 249, 95]}, "third": {"300 K": [459, 273, 157, 41], "600 K": [624, 428, 248, 91], "900 K": [693, 495, 302, 125]}}, "conductivity_over_relaxation_time_1e18_per_ohm_m_s": {"300 K": [0.048, 0.46, 3.9, 24], "600 K": [0.037, 0.37, 3.4, 22], "900 K": [0.029, 0.29, 2.8, 20]}, "conductivity_over_relaxation_time_by_axis_1e18_per_ohm_m_s": {"best conducting": {"300 K": [0.078, 0.76, 6.1, 33], "600 K": [0.058, 0.57, 5.0, 30], "900 K": [0.044, 0.43, 4.0, 27]}, "second": {"300 K": [0.05, 0.49, 4.2, 24], "600 K": [0.04, 0.39, 3.6, 22], "900 K": [0.03, 0.3, 2.8, 19]}, "third": {"300 K": [0.014, 0.13, 1.3, 15], "600 K": [0.014, 0.14, 1.5, 14], "900 K": [0.014, 0.14, 1.4, 13]}}, "fermi_level_below_the_valence_band_top_eV": {"300 K": [-0.07, 0.0, 0.09, 0.29], "600 K": [-0.21, -0.08, 0.05, 0.27], "900 K": [-0.38, -0.2, -0.01, 0.24]}, "conductivity_mass_in_electron_masses": {"300 K": [0.59, 0.61, 0.73, 1.2], "600 K": [0.76, 0.77, 0.84, 1.3], "900 K": [0.96, 0.96, 1.0, 1.4]}, "seebeck_mass_in_electron_masses": {"300 K": [0.7, 0.73, 0.92, 1.3], "600 K": [0.92, 0.94, 1.0, 1.3], "900 K": [1.1, 1.1, 1.1, 1.3]}, "highest_power_factor_over_relaxation_time_1e10_W_per_m_K2_s": {"300 K": 5.2, "600 K": 15, "900 K": 25}, "doping_at_that_power_factor_per_cm3": {"300 K": 2e+20, "600 K": 3e+20, "900 K": 5e+20}, "seebeck_coefficient_at_that_power_factor_microvolt_per_K": {"300 K": 93, "600 K": 129, "900 K": 152}, "with_a_coefficient_of_at_least_100_microvolt_per_K": {"highest_power_factor_over_relaxation_time_1e10_W_per_m_K2_s": {"300 K": 5.2}, "doping_at_that_power_factor_per_cm3": {"300 K": 1e+20}, "seebeck_coefficient_at_that_power_factor_microvolt_per_K": {"300 K": 101}}, "gap_of_these_bands_eV": 2.25}, "structure": {"cell": {"a": 20.69, "b": 4.741, "c": 9.51, "beta": 103.29}, "sites": [["Ba", "4i", 0.1621, 0, 0.0928], ["Ba", "4i", 0.1635, 0, 0.5714], ["Ba", "4i", 0.4968, 0, 0.7406], ["Te", "4i", 0.3336, 0, 0.1673], ["Se", "2a", 0, 0, 0], ["Se", "4i", 0.3327, 0, 0.6639], ["S", "2c", 0, 0, 0.5]], "relaxed_in": "r²SCAN+rVV10", "starting_structure": "a calculated one from the Alexandria database"}, "ground_state": {"method": "r²SCAN+rVV10", "program": "dft", "energy_above_hull_meV_per_atom": 27, "magnetic_order": "none"}, "notes_on_the_results": {"notes": ["The bands are r²SCAN's, corrected by a fit to HSE06's own levels at 36 k-points. Near the edges the fit misses a point that is left out of it by about 1 meV, on average.", "The bands have a gap of 2.25 eV, against a gap of 1.88 eV in r²SCAN with spin–orbit coupling.", "Within 0.3 eV of their top, the valence bands have maxima at Γ (one valley), at Γ (one valley, 0.12 eV lower), at the zone-boundary point k = (1, 0, 0) (one valley, 0.23 eV lower) and at Γ (one valley, 0.27 eV lower). Here k is in the reciprocal axes of the conventional cell. Valleys with a barrier of under 15 meV between them count as one. Where two bands cross, the interpolation can make the crossing look like a valley.", "The sums count the calculated bands' states within 1.2 eV of the band edges, with BoltzTraP2's limit on the Fermi function's argument (fd._FD_XMAX) set to 60. For the second set, our script finds the mean squared velocity at each energy in bins of 0.005 meV, on up to eight randomly shifted k-meshes.", "BoltzTraP2 interpolated the bands from 1,409 k-points that symmetry leaves distinct, and misses further points near the edges by about 1 meV. The crystal's lattice planes lie up to 10.1 Å apart, so each k-point near a band edge was put on a line of 16 across the zone, at right angles to those planes. As a check, the sums were repeated with lines of half as many, and with a Fourier series that is smoother from one line to the next, each time with other random shifts. That changes the given tables of Seebeck coefficients and conductivities by 1% or less, with a coefficient's size taken as at least 86 μV/K and at most 500.", "The highest power factor is sought among the dopings of 10¹⁷ to 10²¹ per cm³ that give the coefficient the carriers' own sign, and leave the Fermi level within 0.5 eV of the gap. At 300 K its coefficient is under 100 μV/K in size, so the carriers' own conduction of heat would leave a poor thermoelectric."]}, "run_times": {"this_property": ["r²SCAN single point, 2 runs (12 atoms): 11 s (24 k-points) and 32 s (96 k-points) on 4 vCPUs (AMD EPYC).", "r²SCAN single point with band energies, 2 runs (12 atoms, 24 k-points): 7 s (bands at 45 k-points) and 14 s (bands at 74 k-points) on 16 vCPUs (AMD EPYC).", "r²SCAN single point with band energies (12 atoms, 24 k-points, bands at 11 k-points): 19 s on 4 vCPUs (AMD EPYC).", "r²SCAN+SOC single point with band energies, 9 runs (12 atoms, 24 k-points): from 11 s (bands at 8 k-points) to 55 s (bands at 85 k-points) on 16 vCPUs, summing to 6.0 min.", "Gaussian-process model of a hybrid's correction to the bands, 3 runs: 1 to 3 s each on 4 vCPUs (AMD EPYC), summing to 6 s.", "HSE06+SOC single point with band energies, 2 runs (12 atoms, 10 k-points, light settings): 4.0 min (bands at 12 k-points) and 4.0 min (bands at 18 k-points) on 32 vCPUs (Intel Xeon).", "r²SCAN+SOC single point with band energies, 10 runs (12 atoms, 24 k-points): from 1.9 min to 5.1 min (both of those: bands at 100 k-points) on 16 vCPUs (Intel Xeon), summing to 33 min.", "BoltzTraP2, band interpolation and Boltzmann transport, 3 runs (12 atoms, 11 bands): from 27 s (724 irreducible k-points) to 44 s (1,409 irreducible k-points) on 4 vCPUs (AMD EPYC), summing to 99 s.", "BoltzTraP2, band interpolation and search for valleys (12 atoms, 11 bands, 414 irreducible k-points): 13 s on 4 vCPUs (AMD EPYC).", "Together these used 15 vCPU-hours."]}}